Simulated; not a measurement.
{"series": "Capture at the (+2/+1) level of Mo on a group-IV site, in several hosts", "what_changes": "the host", "about": "These values are gathered from the members' own records, and the series may have further members that aren't given here. A pair of members is compared in the methods that have both. The methods disagree on it if two put it in opposite orders, each by more than any stated margin, and it's otherwise too close to tell if one is within that margin. Signs are counted likewise. A percentage is null where the mean size is within the margin. Agreement between methods doesn't show that they're right.", "quantities": [{"quantity": "the level above the valence band, in eV", "methods_and_checks": ["DFT, in supercells of 120 to 224 sites, with the screened hybrid HSE06, r²SCAN with 1/ε∞ of exact exchange (DD-r²SCAN), the middle-range hybrid HISS and plain r²SCAN. Each has its own band edges and its own curves, along the line between the two charges' minima. A small v is a vacancy. HSE06's levels passed their lab check, missing 55 measured ones, mostly in Si, Ge and GaN, by 0.13 eV on average (10% of the gap), while HISS's and r²SCAN's failed it. HSE06's differences within a host missed by 0.14 eV, nearly their own mean size, its only three in oxides were about 0.4 eV too shallow, and no gate oxide or silicon nitride was checked."], "members": [{"member": "Mo_Si in 3C-SiC", "HSE06": 0.63, "DD-r²SCAN": 0.72, "HISS": 0.67, "r²SCAN": 0.39}, {"member": "Mo_Si in 4H-SiC", "note": "It lies on the quasi-cubic site of Si.", "HSE06": 0.55, "DD-r²SCAN": 0.64, "HISS": 0.58}, {"member": "Mo_C in diamond", "note": "Its own record has further notes. It's outside the gap in r²SCAN.", "DD-r²SCAN": 0.14, "HISS": 0.25}]}, {"quantity": "the mean of the two charges' relaxation energies, in eV", "methods_and_checks": ["DFT, in supercells of 120 to 224 sites, with the screened hybrid HSE06, r²SCAN with 1/ε∞ of exact exchange (DD-r²SCAN), the middle-range hybrid HISS and plain r²SCAN. Each has its own band edges and its own curves, along the line between the two charges' minima. A small v is a vacancy. These missed their lab check: 20 in HSE06, mostly in GaN, were too large by 0.17 eV on average (53% of their mean), as an offset and not a factor, though changes within a host were good to 28%."], "members": [{"member": "Mo_Si in 3C-SiC", "HSE06": 0.33, "DD-r²SCAN": 0.34, "HISS": 0.37}, {"member": "Mo_Si in 4H-SiC", "note": "It lies on the quasi-cubic site of Si.", "HSE06": 0.33, "DD-r²SCAN": 0.34, "HISS": 0.37}, {"member": "Mo_C in diamond", "note": "Its own record has further notes.", "HSE06": 0.87, "DD-r²SCAN": 0.87, "HISS": 0.9, "r²SCAN": 0.81}]}, {"quantity": "the classical barrier to capturing a hole, in eV, where the level is in the gap and the curves give one under 2.5", "methods_and_checks": ["DFT, in supercells of 120 to 224 sites, with the screened hybrid HSE06, r²SCAN with 1/ε∞ of exact exchange (DD-r²SCAN), the middle-range hybrid HISS and plain r²SCAN. Each has its own band edges and its own curves, along the line between the two charges' minima. A small v is a vacancy. These missed their lab check: half of 16 in HSE06 were 0.12 to 2.3 eV where the measured activation energy is under 0.09, so a high one doesn't show that the real capture is slow."], "members": [{"member": "Mo_Si in 3C-SiC", "HSE06": 0.07, "HISS": 0.06, "r²SCAN": 0.01}, {"member": "Mo_Si in 4H-SiC", "note": "It lies on the quasi-cubic site of Si.", "HSE06": 0.04, "DD-r²SCAN": 0.07, "HISS": 0.03, "r²SCAN": 0.0}, {"member": "Mo_C in diamond", "note": "Its own record has further notes."}]}]}